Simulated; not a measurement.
{"formula": "Y2NiIrZn", "space_group": "Imm2", "property": "Bader charges", "method": {"name": "r²SCAN, with Bader's analysis of the density", "program": "our DFT code", "known_error": "In our tests on over 100 crystals, our DFT code's and VASP's mean charges of an element differed by 0.01 e in the median, and by about 0.3 e at most, in perchlorates, where our DFT code's match a calculation with all the electrons."}, "notes": ["A Bader charge is not an oxidation state: in a salt it's usually smaller, and in an alloy it also counts how the atoms share the space.", "Our own script averages the atoms' charges, and gives any maximum of the density on a bond between two like atoms of a non-metal or metalloid to those atoms.", "Electrons between the atoms, as in an electride, count as an atom's unless the density has a maximum there.", "The values leave out spin–orbit coupling."], "structure": {"cell": {"a": 4.163, "b": 8.258, "c": 5.575}, "sites": [["Y", "4d", 0, 0.2976, 0], ["Ni", "2a", 0, 0, 0.2537], ["Ir", "2a", 0, 0, 0.7155], ["Zn", "2b", 0, 0.5, 0.5033]], "relaxed_in": "r²SCAN", "starting_structure": "a calculated one from the Open Quantum Materials Database"}, "values": {"mean_charges_e": {"Y": 1.6, "Ni": -0.96, "Ir": -1.98, "Zn": -0.27}, "mean_basin_volumes_Å3": {"Y": 15.7, "Ni": 19.0, "Ir": 27.8, "Zn": 17.7}}, "ground_state": {"method": "r²SCAN", "program": "our DFT code", "energy_above_hull_meV_per_atom": 0, "magnetic_order": "none"}, "run_times": {"this_property": ["Our DFT code, r²SCAN single point with Bader charges (5 atoms, 864 k-points): 27 s on 4 vCPUs (AMD EPYC)."]}}